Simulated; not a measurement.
{"formula": "V3C", "space_group": "Pmmn", "property": "plasma frequency and Fermi velocity", "method": {"name": "r²SCAN", "program": "The DFT code and BoltzTraP2 26.3.1", "known_error": "In our tests on 28 metals, its plasma frequencies missed the measured ones by 13% in the median and were mostly too high, most of all in the magnets Fe and FeSn, at 1.7 and 2.6 times the measured."}, "notes": ["BoltzTraP2 interpolated the bands from 2484 irreducible k-points. The sums over the Fermi surface are at 300 K, without spin–orbit coupling. The plasma frequency is Drude's, unscreened. All electrons are taken to have one mean free path λ, which isn't calculated. Correlations that make electrons heavier are left out."], "values": {"plasma_frequency_eV": 3.33, "rms_fermi_velocity_1e5_m_per_s": 2.94, "resistivity_times_mean_free_path_1e-16_ohm_m2": 13.9, "lowest_plasma_frequency_eV": 2.6, "highest_plasma_frequency_eV": 4.08, "resistivity_times_mean_free_path_along_best_axis_1e-16_ohm_m2": 9.85, "resistivity_times_mean_free_path_along_worst_axis_1e-16_ohm_m2": 21.5}, "structure": {"origin_choice": 2, "cell": {"a": 4.182, "b": 7.876, "c": 2.798}, "sites": [["V", "2a", 0.25, 0.25, 0.0554], ["V", "4e", 0.25, 0.5744, 0.3868], ["C", "2b", 0.25, 0.75, 0.8811]], "relaxed_in": "r²SCAN", "starting_structure": "a calculated one from the Open Quantum Materials Database"}, "ground_state": {"method": "r²SCAN", "program": "dft", "energy_above_hull_meV_per_atom": 60, "magnetic_order": "none"}, "notes_on_the_results": {"notes": ["The plasma frequency is 4.08 eV along a, 3.13 along b and 2.60 along c, with a root mean square of 3.33. On their own k-mesh, these sums have 0.56 states per eV and atom at the Fermi level.", "The resistivity times λ is 9.85 × 10⁻¹⁶ Ω m² along a, 14.7 along b and 21.5 along c, with a harmonic mean of 13.9.", "The remaining notes are on the crystal's structure and ground state.", "Another structure of this formula, one from Alexandria in space group Cmcm, lies 31 meV per atom below the crystal."]}, "run_times": {"this_property": ["r²SCAN single point with band energies (8 atoms, 504 k-points, bands at 150 k-points): 37 s on 4 vCPUs (Intel Xeon).", "r²SCAN single point with band energies, 7 runs (8 atoms, 504 k-points): from 5 s (bands at 320 k-points) to 14 s (bands at 1,242 k-points) on 16 vCPUs, summing to 54 s.", "BoltzTraP2, band interpolation and Boltzmann transport, 4 runs (8 atoms, 6 bands): from 4 s (150 irreducible k-points) to 44 s (2,484 irreducible k-points) on 4 vCPUs (AMD EPYC), summing to 60 s.", "Together these used 21 vCPU-minutes."]}}